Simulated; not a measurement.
{"formula": "RhAsS", "space_group": "Pca2_1", "property": "electronic permittivity and Born charges", "method": {"name": "HSE06 perturbation theory, with the ions held, on the structure from r²SCAN", "program": "dft", "known_error": "In our tests of HSE06 on 19 crystals without moments, the electronic permittivity was typically 2% from the measured one, and at worst 35% too low."}, "notes": ["The indices and the reflectance, at normal incidence, hold well below the gap and above the vibrations, and the polarisability is by Clausius and Mossotti's relation. A single permittivity is a mean over directions, and the single index and the reflectance follow from the mean electronic permittivity. The principal indices are listed lowest first, and the birefringence is their spread.", "Tensors have x along a and y in the plane of a and b, and a Born tensor is that of the atom at its site's listed position, with a row for each direction of the field.", "The structure's stability wasn't tested in HSE06.", "The remaining notes are on the crystal's structure and ground state.", "The gap in r²SCAN is typically 20 to 30% too narrow, by our tests."], "caution": "Some of these results are doubtful; see the notes after them.", "structure": {"cell": {"a": 5.808, "b": 5.818, "c": 5.8}, "sites": [["Rh", "4a", 0.0001, 0.2469, 0], ["As", "4a", 0.1145, 0.6339, 0.1146], ["S", "4a", 0.1133, 0.1366, 0.3875]], "relaxed_in": "r²SCAN", "starting_structure": "a calculated one from the Open Quantum Materials Database"}, "values": {"electronic_permittivity": 14.4, "refractive_index": 3.79, "principal_refractive_indices": [3.759, 3.802, 3.82], "birefringence": 0.061, "reflectance_below_the_gap": 0.34, "electronic_polarisability_Å3_per_formula_unit": 9.56, "electronic_permittivity_tensor": [[14.5, 0, 0], [0, 14.1, 0], [0, 0, 14.6]], "born_charges_e": [{"site": "Rh", "mean": -2.39, "tensor": [[-2.41, -0.47, 0.51], [-0.49, -2.37, 0.54], [0.55, 0.65, -2.41]]}, {"site": "As", "mean": 2.72, "tensor": [[2.75, -0.11, 0.59], [-0.58, 2.53, -0.45], [0.23, -0.37, 2.87]]}, {"site": "S", "mean": -0.32, "tensor": [[-0.35, -0.41, -0.27], [-0.3, -0.17, 0.06], [-0.26, 0.5, -0.46]]}]}, "ground_state": {"method": "r²SCAN", "program": "dft", "energy_above_hull_meV_per_atom": 0, "magnetic_order": "none"}, "notes_on_the_results": {"notes": ["Those differ slightly, which adds to the error of any difference between the runs, and can by itself fail a check.", "The field's first k-mesh was too coarse, so HSE06's response is from a finer one.", "Where the gap without exact exchange is narrow or closed, as it is here, HSE06's electronic permittivity can be far off."]}, "run_times": {"this_property": ["HSE06 single point (12 atoms, 3×3×3 k-mesh): 17 s on 16 vCPUs (AMD EPYC).", "HSE06 DFPT permittivity and Born charges with their ground state (12 atoms, 3×3×3 k-mesh): 12 min on 16 vCPUs (AMD EPYC).", "r²SCAN DFPT permittivity and Born charges with their ground state (12 atoms, 3×3×3 k-mesh): 2.5 min on 4 vCPUs (AMD EPYC).", "r²SCAN DFPT permittivity and Born charges with their ground state (12 atoms, 96 k-points, further k-points of its own for the field's response): 44 s on 16 vCPUs (AMD EPYC).", "HSE06 DFPT permittivity and Born charges with their ground state (12 atoms, 5×5×5 k-mesh, further k-points of its own for the field's response): 2.5 min on 32 vCPUs (AMD EPYC).", "Together these used 4.9 vCPU-hours."]}}